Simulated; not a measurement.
{"property": "binding energies and charge levels of a defect pair", "host": "polar orthorhombic HfO₂", "formula": "HfO2", "space_group": "Pca2_1", "defect": "Al on a site of Hf next to Mg on a site of Hf", "symbol": "Al_Hf–Mg_Hf", "method": "The defects' values and the gaps are calculated by DFT, and not measured. The main ones are the hybrid HSE06's, with PBE0's and r²SCAN's beside them where those were obtained. The program is the DFT code, a plane-wave PAW code, at 420 eV, with one mean-value k-point in each supercell. In every functional the cell is held at r²SCAN's lattice, and the host's sites and the distances between them are r²SCAN's. At each charge r²SCAN relaxed many starts in the small cell (sites, bonds made or broken, spins and random moves), and the best of those in the main cell. HSE06 then relaxed the best few at the charges that might be stable, with further starts where a carrier might settle on one atom. PBE0, whose gap is wider, relaxed HSE06's lowest states again. Charged cells have Kumagai and Oba's correction (Phys. Rev. B 89, 195205), by our own code, with the static permittivity. Band edges are the perfect crystal's in the same functional, a hybrid's from a coarse mesh plus r²SCAN's change to a fine one, and they aren't shifted to the measured gap. As a check of the size, r²SCAN's lowest structures were relaxed again in the large cell. There is no spin–orbit coupling, dispersion term or vibrational energy. Each run's spin is collinear and fixed. Open shells with no net spin were tried only on dangling bonds in a covalent crystal, or where some moments had turned over by themselves. Holes on separate anions were mostly tried only with parallel spins, so their net spin is undecided.", "known_error": "Against 60 measured levels of pairs, most of them in Si and none a deep one in an oxide, this method's HSE06 missed by 0.09 eV on average and by at most 0.42, so close levels or spins may be in the wrong order, and 14 of the 60 came out metastable or at or beyond a band's edge. Against 18 measured binding energies HSE06 missed by 0.21 eV on average and by at most 0.74, nearly always binding too strongly. Other functionals' values weren't checked against measurements. Levels in wide-gap oxides and nitrides are probably less sure, since they move with the share of exact exchange. The large cell moved about 95% of r²SCAN's levels and bindings by 0.09 eV or less, though it tends to move a layered host's further. Searching 61 defects again, with three times the random moves, found a lower state in HSE06 for 5 of them, by 0.2 to 0.5 eV, and at 7 of 183 stable charges.", "definitions": "The two parts are nearest neighbours of their kinds of site, and an interstitial lies beside its partner or on an atom beside it. A binding energy is the separate parts' energy less the pair's, so it's positive where they attract. At a fixed charge the parts share it in the cheapest way that their counted states allow, which may leave a hole (h⁺) or an electron (e⁻) to the crystal. At a given Fermi level each has its own stable charge, and electrons come and go at that level. A neutral defect is the lowest of its neutral state and its charged ones with their carriers given to the crystal, at the band's edge or self-trapped. Each charge has the lowest sites, shape and spin that were found for it, so a level may join states on unlike sites. Levels are thermodynamic. Stable charges, structures and unlabelled values are HSE06's. A level at or just beyond an edge is of a localised state, and may lie inside the real gap, above all where HSE06's is too narrow. Another functional's values are for the same charges, from its own valence band, and may lie outside its own gap. They're left out where no such state was obtained in it, or its lowest isn't counted. A state isn't counted if a carrier has over 30% of its weight spread on the far half of the atoms, so shallow, hydrogen-like levels are missing, and such a donor or acceptor shows as charged across the gap. Nor is one in which the host breaks down at an extreme charge, by joining its anions with more holes than the parts bring or by further atoms leaving their sites, though most that have a milder charge's shape do count, as do most pairs with v_O at +2. Such states weren't searched in full. A state's energy is its cell's less the perfect cell's, with its electrons exchanged at the valence band's top and no reservoir for its atoms. Its nearest atoms are in Å from its middle. An atom's moment is the spin in its share of the cell, which can be a neighbour's dangling bond's. A small v is a vacancy.", "notes_with_values_in_HSE06_unless_they_name_another_method": ["At charges of +5 and above the search is much less sure in this polar host. In HSE06, like defects in polar HfO₂ and Hf₀.₅Zr₀.₅O₂ differed there by up to 2 eV.", "Some of these results are doubtful; see the notes after them."], "band_gap_eV": {"HSE06": 6.08, "PBE0": 6.85, "r2SCAN": 4.94}, "binding_energies": {"at_fixed_charge": [{"reaction": "Al_Hf(0) + Mg_Hf(0) → Al_Hf–Mg_Hf(0)", "doubt": "Undecided, since in HSE06 it would move by -0.4 eV with the rearranged states that aren't counted.", "binding_eV": {"HSE06": 1.3, "PBE0": 1.3, "r2SCAN": 1.24, "r2SCAN_in_the_large_cell": 1.26}}, {"reaction": "Al_Hf(-1) + Mg_Hf(0) → Al_Hf–Mg_Hf(-1)", "doubt": "Undecided, since in HSE06 it would move by -0.3 eV with the rearranged states that aren't counted.", "binding_eV": {"HSE06": 1.23, "PBE0": 1.24, "r2SCAN": 1.17, "r2SCAN_in_the_large_cell": 1.14}}, {"reaction": "Al_Hf(-1) + Mg_Hf(-2) → Al_Hf–Mg_Hf(-3)", "binding_eV": {"HSE06": -0.11, "PBE0": -0.11, "r2SCAN": -0.11, "r2SCAN_in_the_large_cell": -0.14}}], "by_fermi_level_in_HSE06": [{"fermi_level": "the host's own trapped hole's", "reaction": "Al_Hf(+1) + Mg_Hf(+1) + 2 e⁻ → Al_Hf–Mg_Hf(0)", "doubt": "Undecided, since in HSE06 it would move by -1.6 eV with the rearranged states that aren't counted.", "binding_eV": {"HSE06": 0.66}}, {"fermi_level": "mid-gap", "reaction": "Al_Hf(-1) + Mg_Hf(-2) → Al_Hf–Mg_Hf(-3)", "binding_eV": {"HSE06": -0.11}}, {"fermi_level": "the conduction band's bottom", "reaction": "Al_Hf(-1) + Mg_Hf(-2) → Al_Hf–Mg_Hf(-3)", "binding_eV": {"HSE06": -0.11}}], "between_neutral_defects_in_HSE06": {"binding_eV": {"HSE06": 1.3}, "with_their_carriers_in_the_crystal": []}}, "stable_charges_in_HSE06": [0, -1, -3], "charge_transition_levels": [{"transition": "(0/-1)", "above_valence_band_eV": {"HSE06": 1.08, "PBE0": 1.47, "r2SCAN": 0.42, "r2SCAN_in_the_large_cell": 0.46}, "below_conduction_band_in_HSE06_eV": 5.0}, {"transition": "(-1/-3)", "above_valence_band_eV": {"HSE06": 1.81, "PBE0": 2.19, "r2SCAN": 0.92, "r2SCAN_in_the_large_cell": 0.92}, "below_conduction_band_in_HSE06_eV": 4.28}], "levels_of_metastable_charges_between": [{"transition": "(-1/-2)", "above_valence_band_eV": {"HSE06": 2.03, "r2SCAN": 0.99}, "below_conduction_band_in_HSE06_eV": 4.05}, {"transition": "(-2/-3)", "above_valence_band_eV": {"HSE06": 1.59, "r2SCAN": 0.86}, "below_conduction_band_in_HSE06_eV": 4.5}], "parts_alone": {"Al_Hf": {"stable_charges_in_HSE06": [1, 0, -1], "charge_transition_levels": [{"transition": "(+1/0)", "above_valence_band_eV": {"HSE06": 0.48, "PBE0": 0.86, "r2SCAN": -0.15, "r2SCAN_in_the_large_cell": -0.13}, "below_conduction_band_in_HSE06_eV": 5.61}, {"transition": "(0/-1)", "above_valence_band_eV": {"HSE06": 1.01, "PBE0": 1.4, "r2SCAN": 0.35, "r2SCAN_in_the_large_cell": 0.34}, "below_conduction_band_in_HSE06_eV": 5.07}]}, "Mg_Hf": {"stable_charges_in_HSE06": [1, 0, -2], "charge_transition_levels": [{"transition": "(+1/0)", "above_valence_band_eV": {"HSE06": 0.76, "PBE0": 1.15, "r2SCAN": 0.08, "r2SCAN_in_the_large_cell": 0.05}, "below_conduction_band_in_HSE06_eV": 5.32}, {"transition": "(0/-2)", "above_valence_band_eV": {"HSE06": 1.14, "PBE0": 1.52, "r2SCAN": 0.28, "r2SCAN_in_the_large_cell": 0.28}, "below_conduction_band_in_HSE06_eV": 4.95}], "levels_of_metastable_charges_between": [{"transition": "(0/-1)", "above_valence_band_eV": {"HSE06": 1.17, "PBE0": 1.55, "r2SCAN": 0.16, "r2SCAN_in_the_large_cell": 0.16}, "below_conduction_band_in_HSE06_eV": 4.91}, {"transition": "(-1/-2)", "above_valence_band_eV": {"HSE06": 1.1, "PBE0": 1.49, "r2SCAN": 0.41, "r2SCAN_in_the_large_cell": 0.4}, "below_conduction_band_in_HSE06_eV": 4.98}]}}, "states": [{"method": "HSE06", "charge": 0, "stable_for_fermi_levels_eV": [0.0, 1.08], "net_spin_μB": 1, "structure": "One O lies between the sites, with 1 O at 1.45 Å, 1 Al at 1.83 Å and 1 Hf at 2.62 Å. One Mg lies on a 7-fold site of Hf, with 6 O at 2.00 to 2.35 Å. One Al lies 0.62 Å from a 7-fold site of Hf, with 5 O at 1.81 to 1.91 Å. A 3-fold site of O is empty, 1.21 Å from the O, 2.31 Å from the Mg and 2.51 Å from the Al. Of the host's other atoms, these have drawn together: O–Hf from 3.43 to 2.64 Å. Its largest moments, in μB, are 0.64 on O and 0.33 on O.", "energy_eV": {"HSE06": 28993.205}, "of_which_Kumagai_Oba_correction_eV": 0, "nearest_atoms": ["O 1.08 -0.09 -0.25", "Mg -1.88 1.47 0.44", "Al 0.78 -1.84 0.22", "O 2.52 -0.16 -0.42", "O -0.44 -2.25 1.50", "O 1.92 -2.64 -0.98", "O -0.66 -2.24 -0.97", "O 2.07 -2.46 1.48", "O -3.21 2.45 1.57", "O -2.54 -0.25 -0.41", "O -1.08 0.42 2.15", "O -0.63 2.58 -0.94", "Hf 0.60 1.49 -2.28", "O -0.55 2.89 1.61", "O -3.39 2.51 -1.02", "O -1.13 0.44 -2.91", "O 1.96 2.41 -0.96", "O 1.45 -0.23 -2.98", "O 0.02 -4.57 -0.41", "O 1.42 -0.32 2.88", "O 2.69 -0.25 4.65"], "next_state_found": {"method": "HSE06", "higher_by_eV": {"HSE06": 0.13}, "net_spin_μB": 1, "structure": "One O lies between the sites, with 1 O at 1.46 Å, 1 Al at 1.87 Å and 1 Hf at 2.34 Å. One Al lies 0.44 Å from a 7-fold site of Hf, with 6 O at 1.82 to 2.25 Å. One Mg lies on a 7-fold site of Hf, with 6 O at 1.98 to 2.33 Å. A 3-fold site of O is empty, 1.04 Å from the O, 2.42 Å from the Al and 2.33 Å from the Mg. Its largest moments, in μB, are 0.89 on O."}}, {"method": "HSE06", "charge": -1, "stable_for_fermi_levels_eV": [1.08, 1.81], "net_spin_μB": 0, "structure": "One O lies between the sites, with 1 O at 1.46 Å, 1 Al at 1.87 Å and 1 Hf at 2.35 Å. One Al lies 0.45 Å from a 7-fold site of Hf, with 6 O at 1.82 to 2.25 Å. One Mg lies on a 7-fold site of Hf, with 6 O at 2.00 to 2.33 Å. A 3-fold site of O is empty, 1.04 Å from the O, 2.43 Å from the Al and 2.32 Å from the Mg.", "energy_eV": {"HSE06": 28994.286}, "of_which_Kumagai_Oba_correction_eV": 0.493, "nearest_atoms": ["O 0.93 -0.09 -0.52", "Al 1.02 -1.59 0.60", "Mg -1.93 1.34 0.38", "O 2.39 -0.20 -0.53", "O -0.42 -2.36 1.41", "O 2.13 -2.73 1.55", "O 1.41 -0.43 2.06", "O -3.24 2.33 1.53", "O 1.83 -2.62 -0.91", "O -2.60 -0.36 -0.48", "O -1.19 0.31 2.08", "O -0.68 2.47 -0.99", "Hf 0.58 1.35 -2.33", "O -0.54 2.72 1.56", "O -3.44 2.40 -1.06", "O 1.45 -0.34 -3.11", "O 1.93 2.33 -1.03", "O -0.85 -2.47 -1.11", "O -1.16 0.31 -2.97"], "next_state_found": {"method": "HSE06", "higher_by_eV": {"HSE06": 0.03}, "net_spin_μB": 0, "structure": "One O lies between the sites, with 1 O at 1.46 Å, 1 Mg at 1.96 Å and 1 Hf at 2.17 Å. One Al lies on a 7-fold site of Hf, with 5 O at 1.85 to 2.23 Å. One Mg lies 0.32 Å from a 7-fold site of Hf, with 7 O at 1.96 to 2.38 Å. A 3-fold site of O is empty, 1.02 Å from the O, 2.29 Å from the Al and 2.31 Å from the Mg."}}, {"method": "HSE06", "charge": -2, "stable_for_fermi_levels_eV": null, "net_spin_μB": 1, "structure": "One Al lies 0.34 Å from a 7-fold site of Hf, with 6 O at 1.87 to 2.04 Å. One Mg lies on a 7-fold site of Hf, with 6 O at 2.03 to 2.45 Å. Those two atoms are 4.00 Å apart. Its largest moments, in μB, are 0.75 on O and 0.21 on O.", "energy_eV": {"HSE06": 28996.316}, "of_which_Kumagai_Oba_correction_eV": 1.143}, {"method": "HSE06", "charge": -3, "stable_for_fermi_levels_eV": [1.81, 6.08], "net_spin_μB": 0, "structure": "One Al lies on a 7-fold site of Hf, with 6 O at 1.90 to 2.12 Å. One Mg lies on a 7-fold site of Hf, with 6 O at 2.03 to 2.29 Å. Those two atoms are 4.08 Å apart.", "energy_eV": {"HSE06": 28997.902}, "of_which_Kumagai_Oba_correction_eV": 1.939, "nearest_atoms": ["Al 1.61 -0.01 -1.25", "Mg -1.61 0.01 1.25", "O 0.30 -1.12 -0.46", "O 1.99 0.89 0.39", "O 0.60 1.41 -2.09", "O 3.15 0.90 -2.08", "O -0.64 1.61 0.46", "O 2.36 -1.36 -2.62", "O -2.09 0.92 3.08", "O -0.11 -1.05 2.29", "O 2.77 -1.40 -0.14", "O -3.29 0.96 0.35", "O -2.80 -1.46 2.42", "O -2.62 -1.48 -0.17", "O -0.36 -1.27 -2.87"], "next_state_found": {"method": "HSE06", "higher_by_eV": {"HSE06": 0.2}, "net_spin_μB": 0, "structure": "One Al lies between the sites, with 4 O at 1.73 to 1.87 Å and 1 Mg at 2.90 Å. One Mg lies on a 7-fold site of Hf, with 7 O at 2.03 to 2.49 Å and 1 Al at 2.90 Å. A 7-fold site of Hf is empty, 1.16 Å from the Al and 3.86 Å from the Mg. Those two atoms are 2.90 Å apart."}}, {"method": "HSE06", "charge": -4, "stable_for_fermi_levels_eV": null, "net_spin_μB": 1, "structure": "One Mg lies on a 7-fold site of Hf, with 6 O at 2.02 to 2.27 Å. One Al lies on a 7-fold site of Hf, with 6 O at 1.91 to 2.12 Å. Those two atoms are 4.14 Å apart. Its largest moments, in μB, are 0.27 on Hf and 0.23 on Hf.", "energy_eV": {"HSE06": 29004.088}, "of_which_Kumagai_Oba_correction_eV": 2.846}, {"method": "HSE06", "charge": -5, "stable_for_fermi_levels_eV": null, "net_spin_μB": 0, "structure": "One Al lies between the sites, with 4 O at 1.76 to 1.81 Å. One Mg lies on a 7-fold site of Hf, with 6 O at 2.08 to 2.33 Å. A 7-fold site of Hf is empty, 1.07 Å from the Al and 4.10 Å from the Mg. Those two atoms are 3.21 Å apart.", "energy_eV": {"HSE06": 29010.15}, "of_which_Kumagai_Oba_correction_eV": 3.783}], "search": {"charges_tried": [-7, -6, -5, -4, -3, -2, -1, 0, 1, 2], "r2SCAN_relaxations_in_the_small_cell": 652, "r2SCAN_relaxations_in_the_main_cell": 76, "HSE06_relaxations": 60}, "host_crystal": {"lattice": "relaxed in r²SCAN", "primitive_cell_Å": ["0.0000 5.0304 0.0000", "0.0000 0.0000 5.0591", "5.2463 0.0000 0.0000"], "atoms_Å": ["Hf 0.1704 1.1720 0.0018", "Hf 5.0759 3.8585 2.5313", "Hf 2.4527 1.1720 2.5313", "Hf 2.7936 3.8585 0.0018", "O 0.6975 2.1630 1.8247", "O 4.5489 2.8675 4.3542", "O 1.9257 2.1630 4.3542", "O 3.3206 2.8675 1.8247", "O 1.2181 4.8348 3.7957", "O 4.0283 0.1956 1.2662", "O 1.4051 4.8348 1.2662", "O 3.8412 0.1956 3.7957"], "static_permittivity_in_r2SCAN_xx_yy_zz": [19.2, 23.7, 22.0], "supercells": {"small": {"atoms": 96, "nearest_image_Å": 10.5}, "main": {"atoms": 144, "nearest_image_Å": 12.4, "matrix": [[-2, 1, -1], [1, -2, -1], [-1, -2, 1]], "k_point": [0.188, 0.187, -0.25]}, "large": {"atoms": 312, "nearest_image_Å": 16}}}, "notes_on_the_results": {"notes_with_values_in_HSE06_unless_they_name_another_method": ["In HSE06 this host's cell holds several electrons about 0.5 eV under the conduction band even around isovalent Zr, so a level within 0.7 eV of that band may be partly the host's own.", "Al_Hf–Mg_Hf(0) has more of the host's atoms off their sites than at -3, so its further carriers may be held by the rearranged host as much as by the defect.", "Al_Hf–Mg_Hf(-1) has more of the host's atoms off their sites than at -3, so its further carriers may be held by the rearranged host as much as by the defect.", "Al_Hf–Mg_Hf(+1) has a state in which atoms of the host have joined or left their sites to take the further holes, which isn't counted. It would lie under the less positive charges for a Fermi level below 1.31 eV.", "Al_Hf–Mg_Hf(+2) has a state in which atoms of the host have joined or left their sites to take the further holes, which isn't counted. It would lie under the less positive charges for a Fermi level below 0.90 eV.", "As the cell gives it, Al_Hf would also take the charge -3, -5 and -6 within 0.7 eV of the conduction band. That isn't counted, as those electrons may be the host's own, and so may those of any level as near to that band.", "Al_Hf(+1) has a state in which atoms of the host have joined or left their sites to take the further holes, which isn't counted. It would lie under the less positive charges for a Fermi level below 1.29 eV. The state that is given lies 1.09 eV above it.", "Al_Hf(+2) has a state in which atoms of the host have joined or left their sites to take the further holes, which isn't counted. It would lie under the less positive charges for a Fermi level below 1.13 eV.", "Mg_Hf(+1) has more bonds between the host's anions than at -2, so its further holes may be held by the rearranged host as much as by the defect.", "Mg_Hf(0) has more of the host's atoms off their sites than at -2, so its further carriers may be held by the rearranged host as much as by the defect.", "As the cell gives it, Mg_Hf would also take the charge -4 and -6 within 0.7 eV of the conduction band. That isn't counted, as those electrons may be the host's own, and so may those of any level as near to that band.", "Mg_Hf(+1) has a state in which atoms of the host have joined or left their sites to take the further holes, which isn't counted. It would lie under the less positive charges for a Fermi level below 0.99 eV. The state that is given lies 0.23 eV above it.", "Mg_Hf(+2) has a state in which atoms of the host have joined or left their sites to take the further holes, which isn't counted. It would lie under the less positive charges for a Fermi level below 1.16 eV.", "In HSE06 the host traps a hole by itself, 0.30 eV from the band's edge, so a further one that a defect holds no more than 0.05 eV deeper isn't counted."]}, "run_times": ["search of many r²SCAN relaxations, four at a time, in the small cell, 13 runs (96 atoms): 1,475 to 4,290 s each on 16 vCPUs (AMD EPYC, Intel Xeon).", "r²SCAN relaxation, in the main cell, 77 runs: 77 to 488 s each on 8 vCPUs (AMD EPYC, Intel Xeon).", "HSE06 band edges, in the primitive cell (12 atoms): 27 s on 32 vCPUs (AMD EPYC).", "r²SCAN band edges, in the primitive cell, 2 runs (12 atoms): 8 to 29 s each on 32 vCPUs (AMD EPYC).", "HSE06 relaxation, in the main cell, 61 runs: 7 to 29 s each on one H100.", "r²SCAN relaxation, in the large cell, 6 runs: 5 to 17 s each on one H100.", "PBE0 relaxation, in the main cell, 6 runs: 6 to 23 s each on one H100.", "PBE0 band edges, in the primitive cell (12 atoms): 25 s on 32 vCPUs (AMD EPYC)."]}